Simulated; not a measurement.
{"formula": "SrPdSbO6", "space_group": "P312", "property": "magnetic moments under pressure", "method": {"name": "r²SCAN, from cells of slightly less and more volume with the shape and atoms relaxed, at 0 K", "program": "dft", "known_error": "In our tests of r²SCAN on three strongly magnetic metals, the net moment's fall with pressure was within 12% of the measured one in two of them, but three times too small in YFe₂, and in 29 crystals whose d ln m/d ln V was 1 or more, another meta-GGA found no magnetic order in half, and typically differed by a factor of two in the rest."}, "notes": ["The values leave out spin–orbit coupling.", "The remaining notes are on the crystal's structure and ground state.", "Without a U, r²SCAN can turn an insulating oxide or halide with moments into a metal.", "r²SCAN can give a metal moments that are too large, or that the real one lacks, and can choose the wrong order."], "caution": "The crystal's structure or ground state is in some doubt; see the notes after the results.", "values": {"log_moment_slope_with_log_volume": 0.05, "hydrostatic_bulk_modulus_GPa": 92.1}, "structure": {"cell": {"a": 5.23, "c": 5.416}, "sites": [["Sr", "1a", 0, 0, 0], ["Pd", "1d", "1/3", "2/3", 0.5], ["Sb", "1f", "2/3", "1/3", 0.5], ["O", "6l", 0.0021, 0.3729, 0.7029]], "relaxed_in": "r²SCAN", "starting_structure": "a calculated one from the Alexandria database"}, "ground_state": {"method": "r²SCAN", "program": "dft", "energy_above_hull_meV_per_atom": 94, "magnetic_order": "ferromagnetic"}, "notes_on_the_results": {"notes": ["With 2% less and more volume (steps of 0.02 in ln V), and the shape and atoms relaxed, in the same magnetic order, the pressure changes by +1.93 and −1.76 GPa, which is a bulk modulus of 92.1 GPa. Each 1% of volume changes a by 0.16% and c by 0.68%.", "The integral of the spin density's size, which is 0.12 μB per atom, changes by −0.10% when squeezed and by +0.10% when stretched, so d ln m/d ln V is 0.05. The net moment doesn't change.", "The remaining notes are on the crystal's structure and ground state.", "The Pd ions lie on a symmetry axis and, by a rough count from the net moment, may have their d level partly filled. Uniform strains that split it led to no clearly lower state, but no run started from a Jahn–Teller distortion that alternates from ion to ion. So r²SCAN could have missed a gap that needs such a distortion, or an order of the orbitals or charges."]}, "run_times": {"this_property": ["r²SCAN relaxation in a fixed cell, 5 runs (9 atoms, 900 k-points, spin-polarised): from 22 s (2 steps) to 32 s (4 steps) on 16 vCPUs (AMD EPYC), summing to 2.1 min."]}}